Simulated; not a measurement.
{"formula": "Na2Ti2Sb2O", "space_group": "I4/mmm", "property": "relaxed structure and ground state", "method": {"name": "PBE+D3", "program": "dft", "in_general": "The crystal is relaxed with density functional theory in a plane-wave PAW code, using PBE+D3, with spin. That is PBE, a GGA functional, with the D3(BJ) correction for dispersion forces. DFT starts from a learned potential's guess (PET-MAD or PET-OMat) where that lies near the starting structure, and from the starting structure too where the guess goes far. A few collinear magnetic orders are tried wherever a moment survives, and the relaxation keeps the starting symmetry unless such an order lowers it. All this is at 0 K, for perfectly ordered crystals, without zero-point energy, spin–orbit coupling or a Hubbard U.", "caveats": ["The ground state's runs didn't search the filling of the open d or f shell, so a state of lower energy, perhaps with a gap, may have been missed."]}, "values": {"volume_Å3_per_atom": 19.59, "density_g_per_cm3": 4.86, "formation_energy_eV_per_atom": -1.112, "band_gap_eV": 0.0, "magnetic_order": "antiferromagnetic", "net_spin_moment_μB_per_formula_unit": 0.0, "largest_atomic_spin_moment_μB": 0.24}, "structure": {"cell": {"a": 4.105, "c": 16.276}, "sites": [["Na", "4e", 0, 0, 0.183], ["Ti", "4c", 0, 0.5, 0], ["Sb", "4e", 0, 0, 0.3762], ["O", "2a", 0, 0, 0]], "relaxed_in": "PBE+D3", "starting_structure": "a measured one from the Crystallography Open Database", "before_relaxation": {"space_group": "I4/mmm", "cell": {"a": 4.153, "c": 16.56}, "sites": [["Na", "4e", 0, 0, 0.1812], ["Ti", "4c", 0, 0.5, 0], ["Sb", "4e", 0, 0, 0.3785], ["O", "2a", 0, 0, 0]]}}, "measured": ["Measured at an unlisted temperature: a = 4.153 Å and c = 16.560 Å (Ozawa et al., Journal of Solid State Chemistry 153, 275, 2000; COD 1521710). The relaxed volume is 4.0% smaller. In the measured cell, the relaxed fractional coordinates put every atom within 0.04 Å of its measured place."], "notes_on_the_results": {"notes": ["Relaxed Na₂Ti₂Sb₂O: space group I4/mmm, 7 atoms in the primitive cell, 19.59 Å³ per atom, 4.86 g/cm³", "Neighbours: Na has 1 O at 2.98 Å and 5 Sb (4 at 3.06 and 1 at 3.14 Å). Ti has 2 O at 2.05 Å (180° apart), 4 Sb at 2.88 Å and 4 Ti at 2.90 Å. Sb has 4 Ti at 2.88 Å and 5 Na (4 at 3.06 and 1 at 3.14 Å). O has 4 Ti at 2.05 Å and 2 Na at 2.98 Å [OTi₄ square]. The shortest Na–Ti distance is 3.62 Å and Na–Na 3.63 Å.", "Formation energy: −1.112 eV per atom, from bcc Na (space group Im-3m), ω-Ti (space group P6/mmm; PBE+D3 puts this form 15 meV per atom lower than hcp Ti), rhombohedral Sb (space group R-3m) and O₂ molecules.", "Magnetism: antiferromagnetic, with no net moment. Spins are opposed in half of the Ti–Ti pairs at 2.90 Å and in half at 4.11 Å. The spins form (101) layers 2.0 Å apart, two up and two down. The pairs that O bridges at over 140° are Ti–O–Ti at 4.11 Å (180°), half opposed. The moments within atomic spheres, whose radii are about 0.4 of each atom's shortest bond and so grow with it, are Ti ±0.23 μB. A first search missed these moments, which only some starts reach. DFT often gives such a metal moments that the real one lacks, so these may not be real.", "This is the lowest state found from eight collinear starts. On the structure relaxed from parallel spins, rougher runs with fewer k-points give the states these energies in meV per Ti, by the share of Ti–Ti pairs that are opposed: this order (half at 2.90 Å and half at 4.10 Å), −2.3; parallel (0.1 μB on Ti), 0; no moments, +0.6. With each relaxed and with the full k-points, this state lies 5.0 meV per Ti below parallel spins.", "This order strains the crystal by up to 1.1% and shifts atoms by up to 0.01 Å, which is averaged out in the structure above. Before that averaging, half of Ti has 2 O at 2.03 Å and half has 2 O at 2.08 Å.", "Band gap (PBE+D3): none, as the valence and conduction bands overlap, by at least 0.29 eV. The density of states at the Fermi level, averaged over about 0.1 eV, is 0.25 per eV per atom."]}, "run_times": {"this_calculation": ["PBE+D3 single point, 14 runs: from 3 s (7 atoms, 243 k-points, light settings) to 24 s (7 atoms, 800 k-points, spin-polarised) on 4 vCPUs, summing to 3.0 min.", "PBE+D3 single point, 2 runs (14 atoms, 144 k-points, spin-polarised, light settings): 17 to 22 s each on 16 vCPUs (Intel Xeon).", "PBE+D3 relaxation (7 atoms, 243 k-points, spin-polarised, 6 steps): 10 s on 4 vCPUs (AMD EPYC).", "PBE+D3 relaxation, 3 runs (14 atoms, spin-polarised): from 26 s (160 k-points, 6 steps) to 97 s (400 k-points, 4 steps) on 16 vCPUs, summing to 2.8 min.", "PBE+D3 single point with band energies, 3 runs (14 atoms, 400 k-points, spin-polarised): from 30 s (bands at 24 k-points) to 77 s (bands at 39 k-points) on 16 vCPUs, summing to 3.0 min.", "s-dftd3, D3 dispersion energies at several volumes (7 atoms): 2 s on 4 vCPUs (Intel Xeon).", "Together these used 1.9 vCPU-hours."]}}